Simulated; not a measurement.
{"formula": "LiO2", "space_group": "Pnnm", "property": "magnetic ground state among collinear orders", "method": {"name": "r²SCAN", "program": "dft", "known_error": "On insulators without a U in our tests, it told rightly whether a magnet has a net moment or is an antiferromagnet in 124 of 135, missed measured ordered moments by 0.4 μB on average, and gave an order to 9 of 22 that really have none."}, "notes": ["The moments are spins alone, and a site's is that within a sphere whose radius is about 0.4 of its atom's shortest bond."], "caution": "Some of these results are doubtful; see the notes after them.", "values": {"magnetic_order": "antiferromagnetic", "kind_of_order_is_decided_in_this_method": true, "net_moment_μB_per_formula_unit": 0.0, "site_moments_μB": {"O": [0.27, -0.27]}, "list_of_orders": [{"order": "the ground state's order (spins opposed in all of the O–O pairs at 2.74 Å, half at 2.89 Å, all at 3.19 Å, all at 4.05 Å, none at 4.07 Å and half at 4.10 Å)", "energy_meV_per_magnetic_atom": -31}, {"order": "spins opposed in all of the O–O pairs at 2.74 Å, half at 2.89 Å, none at 3.19 Å, none at 4.05 Å, all at 4.07 Å and half at 4.10 Å", "energy_meV_per_magnetic_atom": -31}, {"order": "spins opposed in all of the O–O pairs at 2.74 Å, half at 2.89 Å, none at 3.19 Å, none at 4.05 Å, none at 4.07 Å and half at 4.10 Å", "energy_meV_per_magnetic_atom": -30}, {"order": "parallel spins", "energy_meV_per_magnetic_atom": 0}]}, "structure": {"cell": {"a": 4.052, "b": 4.835, "c": 2.741}, "sites": [["Li", "2a", 0, 0, 0], ["O", "4g", 0.1218, 0.4087, 0]], "relaxed_in": "r²SCAN", "starting_structure": "a calculated one from the Alexandria database"}, "ground_state": {"method": "r²SCAN", "program": "dft", "energy_above_hull_meV_per_atom": 40}, "notes_on_the_results": {"notes": ["By their coarse meshes of k-points, the list's energies can be several meV off.", "Spins are parallel out to 1.32 Å, and opposed in all of the O–O pairs at 2.74 Å and in half at 2.89 Å. The spins form alternating (101) layers, 2.3 Å apart.", "This is the lowest state found from 14 collinear starts. The list's distances and energies, per O, are from rougher runs with fewer k-points, on one structure close to the final one. With the two compared states relaxed and with the full k-points, this state lies 19.3 meV per O below parallel spins. The list leaves out further states, from +21 up. In the list, the state at 0 is a metal.", "In r²SCAN, a gap as narrow as this crystal's is often half the real one, or less."]}}